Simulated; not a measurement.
{"formula": "AgAl0.375Ga0.625Se2", "space_group": "I-42d", "property": "random alloy", "of": {"alloy": "AgAl1-xGaxSe2", "x": 0.625}, "method": {"name": "r²SCAN on a special quasirandom cell of 96 atoms, at 0 K and without the entropy of mixing; the gap is HSE06's without spin–orbit coupling, self-consistent on one k-point, plus what a dense mesh adds in the end members, and with degenerate band edges averaged", "program": "The DFT code, and icet 4.0 for the arrangement", "known_error": "In our tests on 14 alloys of tetrahedral semiconductors, the gap (with spin–orbit coupling, where that was calculated) was on average 0.2 eV narrower than the measured one (mostly at low temperature); outside the nitrides the bowing was on average 0.1 eV off, and usually too small; and six alloys' interaction parameters lay on average 0.03 eV from those fitted to phase diagrams, usually above."}, "notes": ["The gap with spin–orbit coupling is HSE06's, less the 0.03 eV that the coupling takes from the end members' gaps in r²SCAN, in proportion.", "The distances are means over each shared site's 4 nearest atoms.", "The formation energy is relative to fcc Ag, fcc Al, α-Ga and trigonal Se."], "structure": {"cell": {"a": 6.011, "c": 10.969}, "sites": [["Ag", "4a", 0, 0, 0], [{"Al": 0.375, "Ga": 0.625}, "4b", 0, 0, 0.5], ["Se", "8d", 0.2842, 0.25, 0.125]], "relaxed_in": "r²SCAN", "starting_structure": "one between the relaxed AgAlSe2 and AgGaSe2, both begun in the structure of AgAlSe2, which is a measured one from the Crystallography Open Database"}, "values": {"band_gap_eV": 1.7, "band_gap_with_spin_orbit_eV": 1.67, "gap_type": "direct", "valence_top_at": "Γ", "conduction_bottom_at": "Γ", "bowing_at_this_x_eV": 0.16, "end_members_gaps_in_this_structure_eV": {"AgAlSe2": 2.31, "AgGaSe2": 1.4}, "mixing_energy_meV_per_atom": 0.8, "interaction_parameter_eV_per_shared_site": 0.013, "formation_energy_eV_per_atom": -0.616, "density_g_per_cm3": 5.35, "volume_Å3_per_atom": 24.77, "volume_above_vegards_law_percent": 0.0, "mean_nearest_neighbour_distances_Å": {"Al–Se": 2.4, "Ga–Se": 2.42}}, "ground_state": {"method": "r²SCAN", "program": "dft", "energy_above_hull_meV_per_atom": 1}, "notes_on_the_results": {"notes": ["The structure is the supercell's average, in AgAlSe2's symmetry, and the atoms lie up to 0.04 Å from its sites. A learned potential took the relaxation's first steps, and DFT finished it."]}, "run_times": {"this_property": ["r²SCAN single point, 2 runs (8 atoms): 7 s (200 k-points) and 8 s (75 k-points, spin-polarised) on 4 vCPUs (AMD EPYC).", "r²SCAN relaxation (8 atoms, 75 k-points, 3 steps): 5 s on 4 vCPUs (AMD EPYC).", "r²SCAN single point with band energies, 2 runs (8 atoms, 75 k-points): 4 s (bands at 3 k-points) and 8 s (bands at 49 k-points) on 4 vCPUs (AMD EPYC).", "The learned potential PET-MAD, first guess at the structure, which DFT may not use (8 atoms): 13 s on 4 vCPUs (Intel Xeon).", "r²SCAN single point, 5 runs (8 atoms): from 11 s (200 k-points) to 21 s (96 k-points) on 4 vCPUs (AMD EPYC), summing to 77 s.", "r²SCAN relaxation (8 atoms, 5×5×5 k-mesh, 4 steps): 15 s on 4 vCPUs (AMD EPYC).", "r²SCAN relaxation (96 atoms, 2×2×2 k-mesh, 4 steps): 89 s on 16 vCPUs (AMD EPYC).", "r²SCAN single point with band energies, 4 runs (8 atoms): from 9 s (12 k-points, bands at 4 k-points) to 21 s (5×5×5 k-mesh, bands at 70 k-points) on 4 vCPUs (AMD EPYC), summing to 50 s.", "r²SCAN single point with band energies (96 atoms, 1 k-point, bands at 5 k-points): 79 s on 16 vCPUs (AMD EPYC).", "The learned potential PET-MAD, relaxations of the shaken end members, with the choice of their supercell (96 atoms): 47 s on 4 vCPUs (AMD EPYC).", "HSE06 single point with band energies, 4 runs (8 atoms, bands at 4 k-points): from 21 s (12 k-points) to 28 s (75 k-points) on 16 vCPUs (AMD EPYC), summing to 93 s.", "icet and the learned potential PET-MAD, search for a special quasirandom structure, and its relaxation to start DFT from (96 atoms): 34 s on 4 vCPUs (AMD EPYC).", "r²SCAN+SOC single point with band energies, 2 runs (8 atoms, 12 k-points, bands at 4 k-points): 22 to 23 s each on 4 vCPUs (AMD EPYC).", "HSE06 single point with unfolded bands (96 atoms, 1 k-point, bands at 2 k-points): 37 min on 32 vCPUs (AMD EPYC).", "Together these used 21 vCPU-hours.", "Its runs, timed or not, include those on its pure end members."]}}